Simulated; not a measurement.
{"formula": "Pt3Sb", "space_group": "Cmmm", "property": "relaxed structure and formation energy", "method": {"name": "r²SCAN", "program": "our DFT code", "known_error": "On compounds other than oxides and halides in our tests, it missed measured formation enthalpies by 0.06 eV per atom and volumes by 1.6% on average. Its competing phases and elements may have used any of our builds. Put on one zero, their energies agreed within 0.13 meV per atom in nine of ten, but about one magnetic run in fifty ended in another state."}, "notes": ["A learned potential took the relaxation's first steps, and DFT finished it. No distortion of lower symmetry was looked for, except any that an order of spins or orbitals brings, so the crystal may be unstable against one.", "The values with spin–orbit coupling rest on a further run, with no atom moved. All the others leave it out. In our tests on six compounds, our DFT code and VASP differed by 0.01 eV per atom on average in the coupling's effect on the formation energy.", "The hull is built from a list of measured and predicted phases of these elements, in the same method. Most of those were relaxed by a learned potential and then loosely by DFT, which in a few left the potential's cell as it was.", "In our tests the cohesive energies of 22 transition metals missed by 0.4 eV per atom on average, and a compound carries its elements' errors in proportion.", "The states at the Fermi level are averaged over about 0.1 eV.", "A label such as Pt1 counts that element's sites, in the structure's order.", "The formation energy is relative to fcc Pt and rhombohedral Sb."], "values": {"formation_energy_eV_per_atom": -0.143, "energy_above_hull_meV_per_atom": 122, "cohesive_energy_eV_per_atom": 5.04, "band_gap_eV": 0.0, "states_at_fermi_level_per_eV_per_atom": 0.6, "unenhanced_sommerfeld_coefficient_mJ_per_K2_per_mol_of_atoms": 1.42, "density_g_per_cm3": 17.29, "volume_Å3_per_atom": 16.98, "magnetic_order": "none", "formation_energy_with_spin_orbit_eV_per_atom": -0.1, "band_gap_with_spin_orbit_eV": 0.0, "states_at_fermi_level_with_spin_orbit_per_eV_per_atom": 0.64, "dimensions_of_bonding": 3, "is_polar": false, "nearest_neighbours_Å": {"Pt–Pt": 2.73, "Pt–Sb": 2.73}, "neighbours": {"Pt1": "2 Sb at 2.73 Å and 8 Pt at 2.84 Å", "Pt2": "6 Pt (2 at 2.73 and 4 at 2.84 Å) and 4 Sb at 2.84 Å", "Sb": "10 Pt (2 at 2.73 and 8 at 2.84 Å)"}, "shortest_distances_of_other_pairs_Å": {"Sb–Sb": 3.57}, "lowest_mixture_of_other_formulas": [{"formula": "Pt5Sb2", "space_group": "Cmcm", "share_of_atoms": 0.875, "formation_energy_eV_per_atom": -0.302, "structure_is_by_analogy": true}, {"formula": "Pt", "share_of_atoms": 0.125}], "energy_above_that_mixture_meV_per_atom": 122}, "structure": {"cell": {"a": 5.455, "b": 6.98, "c": 3.567}, "sites": [["Pt", "2a", 0, 0, 0], ["Pt", "4f", 0.25, 0.25, 0.5], ["Sb", "2b", 0.5, 0, 0]], "relaxed_in": "r²SCAN", "before_relaxation": {"source": "a calculated one from the Alexandria database", "space_group": "Cmmm", "cell": {"a": 5.518, "b": 7.029, "c": 3.584}, "sites": [["Pt", "2a", 0, 0, 0], ["Pt", "4f", 0.25, 0.25, 0.5], ["Sb", "2b", 0.5, 0, 0]]}}, "notes_on_the_results": {"notes": ["Another structure of this formula, one from the Materials Project in space group I4/mmm, lies 43 meV per atom below the crystal. That structure has a formation energy of −0.186 eV per atom and 16.8 Å³ per atom, and is listed with 8 atoms in its primitive cell. On its own mesh of k-points, that structure's gap is zero in r²SCAN.", "No lower state came from starting with parallel spins."]}, "run_times": {"relaxation_and_ground_state": ["The learned potential PET-MAD, first guess at the structure, which DFT may not use (4 atoms): 18 s on 4 vCPUs (Intel Xeon).", "Our DFT code, r²SCAN single point, 4 runs (4 atoms): from 5 s (490 k-points, light settings) to 14 s (490 k-points, spin-polarised, light settings) on 4 vCPUs (Intel Xeon), summing to 33 s.", "Our DFT code, r²SCAN relaxation (4 atoms, 588 k-points, 5 steps): 23 s on 4 vCPUs (Intel Xeon).", "Our DFT code, r²SCAN relaxation (4 atoms, 3,072 k-points, 5 steps): 14 s on 16 vCPUs (Intel Xeon).", "Our DFT code, r²SCAN single point with band energies (4 atoms, 648 k-points, bands at 468 k-points): 12 s on 4 vCPUs (Intel Xeon).", "Our DFT code, r²SCAN single point with density of states (4 atoms, 2,304 k-points): 39 s on 4 vCPUs (Intel Xeon).", "Our DFT code, r²SCAN+SOC single point with density of states (4 atoms, 2,304 k-points): 20 s on 16 vCPUs (Intel Xeon).", "Together these used 17 vCPU-minutes."]}}